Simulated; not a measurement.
{"formula": "MnGa2Se4", "space_group": "P-42m", "property": "orbital make-up of the electronic states", "method": {"name": "r²SCAN+rVV10, with Löwdin's projections of the states", "program": "our DFT code", "known_error": "In our tests on 61 crystals, our DFT code and VASP agreed within 0.05 eV on a centre and 1 point on a share nine times in ten, but another choice of orbitals often changes a share by 10 to 60% of itself, and typically moves a centre by 0.1 eV, or by 0.3 for an early metal's d and 0.7 for a metal's p."}, "notes": ["Our DFT code projects the states on free atoms' orbitals, made orthogonal by Löwdin's method, and our own script averages over energy, so counts and shares are approximate.", "A shell's centre is the mean energy of the middle 80% of its filled states, over all its element's atoms, and its marks are the means around their 10% and 90% points. Its count includes its share of the bonds, so a formally empty shell has one too.", "Energies are from the valence-band top, and states are counted down to −12 eV, or −17 for Ga 4s, Ga 4p and Se 4p. A shell may have gaps between its marks, so its centre is a mean and needn't be a level. Weight in a distant band can pull a mark far out, and the centre too.", "The shares of the highest filled and the lowest empty state are means over any states that are degenerate with them. Those within 0.3 eV can differ, since a flatter band nearby can outweigh that state.", "The rest of the states lies in shells that aren't named, such as most elements' outer s, or in no orbital, as between the atoms. Most metals' empty p shells aren't projected on, so their neighbours' counts and shares take in part of that weight.", "These states are calculated without spin–orbit coupling, which would split Se 4p.", "The remaining notes are on the crystal's structure and ground state.", "Without a U, the gap in r²SCAN+rVV10 of a compound with moments on an open d shell can be several times too narrow.", "r²SCAN+rVV10 can choose the wrong magnetic order, or give one to a crystal that really has none."], "caution": "The crystal's structure or ground state is in some doubt; see the notes after the results.", "values": {"filled_shells": {"Mn 3d": {"electrons_per_atom": 5.3, "centre_eV": -2.86, "lower_mark_eV": -4.0, "upper_mark_eV": -1.1}, "Ga 4s": {"electrons_per_atom": 1.0, "centre_eV": -7.47, "lower_mark_eV": -13.6, "upper_mark_eV": -4.8}, "Ga 4p": {"electrons_per_atom": 1.7, "centre_eV": null, "lower_mark_eV": null, "upper_mark_eV": -2.1}, "Se 4p": {"electrons_per_atom": 4.6, "centre_eV": -2.78, "lower_mark_eV": -5.6, "upper_mark_eV": -0.9}}, "shares_within_0.3_eV_of_the_valence_band_top_percent": {"Se 4p": 79, "Mn 3d": 15, "Ga 4p": 2, "the rest": 3}, "shares_within_0.3_eV_of_the_conduction_band_bottom_percent": {"Ga 4s": 35, "Se 4p": 24, "Mn 3d": 16, "Ga 4p": 3, "the rest": 22}, "shares_of_the_highest_filled_state_percent": {"Se 4p": 81, "Mn 3d": 14, "Ga 4p": 2, "the rest": 2}, "shares_of_the_lowest_empty_state_percent": {"Ga 4s": 39, "Se 4p": 23, "Mn 3d": 12, "the rest": 26}}, "structure": {"cell": {"a": 5.443, "c": 5.796}, "sites": [["Mn", "1a", 0, 0, 0], ["Ga", "2f", 0.5, 0, 0.5], ["Se", "4n", 0.2687, 0.2687, 0.2469]], "relaxed_in": "r²SCAN+rVV10", "starting_structure": "a calculated one from the Alexandria database"}, "ground_state": {"method": "r²SCAN+rVV10", "program": "our DFT code", "energy_above_hull_meV_per_atom": 11, "magnetic_order": "antiferromagnetic"}, "notes_on_the_results": {"notes": ["Part of Ga 4p lies far down, among the s bands, which pull its lower mark down to −13.2 eV, and can pull its centre too, which comes out at −5.89 eV, so neither is given as a value.", "The remaining notes are on the crystal's structure and ground state.", "The crystal lies 11 meV per atom above another structure of this formula, a measured one (COD 7222755) in space group I-4."]}, "run_times": {"this_property": ["Our DFT code, r²SCAN+rVV10 single point with density of states (14 atoms, 80 k-points, 640-point k-mesh for the density of states, spin-polarised): 57 s on 16 vCPUs (AMD EPYC)."]}}